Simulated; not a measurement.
{"material": "ReSi on O-terminated diamond(110)", "family": "contacts to diamond", "design": {"semiconductor": "diamond", "face": "(110)", "contact": "ReSi", "termination": "O"}, "name": "ReSi on O-terminated diamond(110)", "semiconductor": "diamond", "semiconductor_face": "(110)", "contact": "ReSi", "contact_structure": "relaxed from COD 4124670", "contact_space_group": "P2_13", "spin": "none, so any magnetic order is left out", "terminating_element": "O", "segregated_element": null, "method": "Periodic cells of alternating semiconductor and contact, each with two interfaces and its own orientation of the contact, which takes the strain. The learned potential PET-MAD chose each cell's endings and arrangement. Our DFT code then relaxed all but the semiconductor's middle in r²SCAN (PAW, 480 eV). A barrier joins r²SCAN's Fermi level to the bulk's HSE06 band edges through the electrostatic potential in that middle, with spin–orbit coupling in the valence edge. It and the interface energy are means of the cell's two interfaces. The interface energy is against the bulk semiconductor and the strained contact, whose strain energy is the learned potential's, at the chemical potentials given, which are in the middle of any range that is left free, and against the pure element for any added atoms. That with no reservoir has each cell at the potentials that favour it least, of those that the two crystals allow. A relaxation has settled once its forces are under 0.12 eV/Å and the next step promises under 0.03 eV, or once they are under 0.35 eV/Å and two steps have gained under 0.03 eV.", "check_against_measurements": {"summary": "This method failed its comparison with measurements on such contacts. Against published hole barriers of 38 contacts on bare or terminated diamond, it was 0.62 eV off (root mean square), and 0.31 eV too high on average. The difference between two contacts or terminations was 0.66 eV off, which ties with the 0.67 eV of predicting none. Compounds and interface energies are unchecked. That comparison came before terminated faces were made to keep their order, and a rerun of most of those cases was no better. The calculated gap is 5.30 eV, against a measured 5.47 (as quoted by Baumann and Nemanich, Journal of Applied Physics 83, 2072, 1998). So these values are this method's, and aren't known to be a real contact's.", "properties": {}}, "notes": ["with one cell, the barrier is that of the arrangement found, and another search could give a different one", "the interface energy includes the added atoms' binding, against their own gas or crystal, so it can be negative", "every interface is clean and at 0 K; the search lets the outer 3 to 4 Å of each crystal mix, which for a reactive metal can take up most or all of the contact, as that may be only 11 Å thick", "the search is short and can miss the lowest arrangement, and the barriers have no image lowering or band bending", "the k-mesh is shifted to leave out the zone's centre, so states at a band's very edge aren't sampled; a negative barrier means that the Fermi level lies in the band, and its size is rough", "VASP supplied the band edges' small steps from the k-mesh to the true extrema, and the spin–orbit shift", "each face has one terminating atom for each of its outer atoms, and the search favoured arrangements that keep that layer on it under the contact"], "caution": "Some of these results are doubtful; see the notes after them.", "electron_barrier_eV": 3.28, "hole_barrier_eV": 2.02, "hse06_band_gap_eV": 5.3, "interface_energy_J_per_m2": -1.27, "interface_energy_with_no_reservoir_J_per_m2": -1.27, "values_are": "means over the cells", "cells_without_a_result": 0, "barrier_standard_error_eV": 0.52, "barrier_standard_error_is": "from the 0.52 eV by which such a contact's cells usually scatter", "chemical_potentials_against_the_elements_eV": {"C": 0.0, "Re": -0.29, "Si": -0.29}, "cells": [{"contact_face": "(210)", "contact_strains_percent": [5.6, 0.2], "area_angstrom2": 53.8, "formula": "C144O24Re24Si24", "electron_barrier_eV": 3.28, "hole_barrier_eV": 2.02, "interface_energy_J_per_m2": -1.27, "k_mesh": [6, 4, 1], "largest_force_eV_per_angstrom": 0.263, "relaxation_settled": true, "thickest_mixed_layer_angstrom": 0.0, "contact_atoms": 48, "contact_atoms_over_3.6_angstrom_from_the_semiconductors": 36, "structure_from_the_learned_potential": {"lattice_angstrom": [[5.035, 0.0, 0.0], [0.0, 10.682, 0.0], [2.484, 2.491, 30.849]], "species": ["Re", "Re", "Re", "Re", "Si", "Si", "Si", "Si", "Re", "Re", "Re", "O", "Si", "Re", "O", "Si", "O", "O", "O", "O", "O", "O", "O", "O", "O", "O", "C", "C", "C", "C", "C", "C", "C", "C", "C", "C", "C", "C", "C", "C", "C", "C", "C", "C", "C", "C", "C", "C", "C", "C", "C", "C", "C", "C", "C", "C", "C", "C", "C", "C", "C", "C", "C", "C", "C", "C", "C", "C", "C", "C", "C", "C", "C", "C", "C", "C", "C", "C", "C", "C", "C", "C", "C", "C", "C", "C", "C", "C", "C", "C", "C", "C", "C", "C", "C", "C", "C", "C", "C", "C", "C", "C", "C", "C", "C", "C", "C", "C", "C", "C", "C", "C", "C", "C", "C", "C", "C", "C", "C", "C", "C", "C", "C", "C", "C", "C", "C", "C", "C", "C", "C", "C", "C", "C", "C", "C", "C", "C", "C", "C", "C", "C", "C", "C", "C", "C", "C", "C", "C", "C", "C", "C", "C", "C", "C", "C", "C", "C", "C", "C", "C", "C", "C", "C", "C", "C", "C", "C", "C", "C", "O", "O", "O", "O", "O", "O", "O", "O", "O", "O", "Si", "O", "O", "Si", "Re", "Re", "Re", "Re", "Si", "Si", "Si", "Si", "Re", "Re", "Re", "Re", "Si", "Si", "Si", "Si", "Re", "Re", "Re", "Re", "Si", "Si", "Si", "Si", "Re", "Re", "Re", "Re", "Si", "Si", "Si", "Si"], "cartesian_positions_angstrom": [[3.715, 5.188, -12.402], [0.05, 2.595, -12.474], [2.543, 9.664, -12.152], [1.197, 6.977, -12.039], [2.743, 2.949, -11.553], [1.109, 0.716, -11.385], [3.643, 7.386, -11.551], [0.24, 4.468, -10.785], [-0.05, 9.322, -10.686], [3.874, 1.045, -10.264], [2.545, 4.64, -9.673], [3.689, 7.844, -9.884], [2.509, 9.077, -9.855], [1.121, 2.394, -9.623], [1.245, 7.835, -9.981], [1.277, 6.53, -8.945], [1.235, 5.029, -8.112], [3.804, 1.024, -8.249], [3.807, 5.106, -8.276], [1.227, 1.066, -8.128], [5.055, 9.626, -8.645], [2.535, 3.058, -8.335], [0.006, 3.156, -8.212], [2.473, 9.778, -8.433], [5.049, 7.005, -7.999], [2.437, 7.138, -7.905], [5.01, 9.116, -7.497], [3.802, 1.697, -7.017], [2.534, 2.59, -6.972], [3.756, 5.452, -6.938], [5.046, 2.593, -6.968], [1.258, 1.73, -6.932], [1.266, 5.445, -6.791], [2.506, 9.542, -7.069], [5.022, 6.296, -6.812], [2.511, 6.329, -6.787], [1.199, 8.928, -6.752], [3.8, 8.911, -6.756], [3.785, 0.811, -5.74], [1.26, 4.438, -5.688], [3.773, 4.44, -5.732], [5.036, 3.558, -5.726], [2.521, 3.557, -5.732], [1.261, 0.828, -5.711], [2.518, 10.65, -5.729], [5.044, 0.014, -5.582], [3.795, 8.036, -5.589], [-0.008, 7.157, -5.59], [2.516, 7.175, -5.576], [1.23, 8.044, -5.599], [3.783, 1.776, -4.436], [1.274, 1.768, -4.425], [5.043, 2.663, -4.444], [2.528, 2.662, -4.446], [1.254, 5.336, -4.399], [3.767, 5.336, -4.421], [2.513, 6.23, -4.385], [5.033, 9.801, -4.394], [2.513, 9.788, -4.412], [-0.012, 6.222, -4.395], [3.774, 8.923, -4.361], [1.25, 8.918, -4.362], [0.0, 7.121, -3.147], [3.777, 4.451, -3.147], [0.0, 0.0, -3.147], [3.777, 8.011, -3.147], [0.0, 3.561, -3.147], [3.777, 0.89, -3.147], [2.518, 7.121, -3.147], [1.259, 4.451, -3.147], [2.518, 0.0, -3.147], [1.259, 8.011, -3.147], [2.518, 3.561, -3.147], [1.259, 0.89, -3.147], [1.259, 8.902, -1.888], [0.0, 6.231, -1.888], [1.259, 1.78, -1.888], [0.0, 9.792, -1.888], [1.259, 5.341, -1.888], [0.0, 2.67, -1.888], [3.777, 8.902, -1.888], [2.518, 6.231, -1.888], [3.777, 1.78, -1.888], [2.518, 9.792, -1.888], [3.777, 5.341, -1.888], [2.518, 2.67, -1.888], [2.518, 0.0, -0.629], [1.259, 8.011, -0.629], [2.518, 3.561, -0.629], [1.259, 0.89, -0.629], [2.518, 7.121, -0.629], [1.259, 4.451, -0.629], [0.0, 0.0, -0.629], [3.777, 8.011, -0.629], [0.0, 3.561, -0.629], [3.777, 0.89, -0.629], [0.0, 7.121, -0.629], [3.777, 4.451, -0.629], [3.777, 1.78, 0.629], [2.518, 9.792, 0.629], [3.777, 5.341, 0.629], [2.518, 2.67, 0.629], [3.777, 8.902, 0.629], [2.518, 6.231, 0.629], [1.259, 1.78, 0.629], [0.0, 9.792, 0.629], [1.259, 5.341, 0.629], [0.0, 2.67, 0.629], [1.259, 8.902, 0.629], [0.0, 6.231, 0.629], [0.0, 3.561, 1.888], [3.777, 0.89, 1.888], [0.0, 7.121, 1.888], [3.777, 4.451, 1.888], [0.0, 0.0, 1.888], [3.777, 8.011, 1.888], [2.518, 3.561, 1.888], [1.259, 0.89, 1.888], [2.518, 7.121, 1.888], [1.259, 4.451, 1.888], [2.518, 0.0, 1.888], [1.259, 8.011, 1.888], [1.259, 5.341, 3.147], [0.0, 2.67, 3.147], [1.259, 8.902, 3.147], [0.0, 6.231, 3.147], [1.259, 1.78, 3.147], [0.0, 9.792, 3.147], [3.777, 5.341, 3.147], [2.518, 2.67, 3.147], [3.777, 8.902, 3.147], [2.518, 6.231, 3.147], [3.777, 1.78, 3.147], [2.518, 9.792, 3.147], [1.255, 7.99, 4.353], [2.524, -0.001, 4.385], [-0.009, 0.019, 4.39], [3.78, 7.985, 4.362], [0.003, 7.108, 4.395], [2.522, 7.121, 4.416], [1.265, 0.9, 4.401], [-0.007, 3.565, 4.443], [3.771, 0.91, 4.416], [1.264, 4.453, 4.427], [2.521, 3.568, 4.45], [3.773, 4.457, 4.431], [2.518, 9.741, 5.574], [5.023, 9.751, 5.583], [1.234, 8.868, 5.59], [3.785, 8.865, 5.593], [2.518, 6.255, 5.727], [5.026, 2.674, 5.731], [5.042, 6.213, 5.578], [1.254, 1.797, 5.692], [2.522, 2.666, 5.74], [3.768, 1.791, 5.734], [3.784, 5.408, 5.745], [1.26, 5.394, 5.71], [1.199, 7.977, 6.734], [5.016, 10.608, 6.815], [3.795, 7.995, 6.76], [2.506, 10.564, 6.791], [2.5, 7.358, 7.058], [1.267, 0.778, 6.804], [0.004, 3.632, 6.969], [3.746, 0.772, 6.934], [2.522, 3.634, 6.987], [1.249, 4.493, 6.934], [-0.02, 7.793, 7.484], [3.793, 4.52, 7.026], [2.42, 9.753, 7.906], [5.037, 9.889, 8.002], [2.474, 7.12, 8.423], [5.037, 3.073, 8.215], [0.024, 7.276, 8.62], [2.534, 3.15, 8.338], [1.232, 5.16, 8.128], [3.781, 1.127, 8.286], [3.79, 5.21, 8.26], [1.233, 1.203, 8.137], [1.263, 10.381, 8.937], [3.677, 9.061, 9.869], [1.227, 9.064, 9.96], [2.497, 7.835, 9.837], [1.134, 3.833, 9.621], [2.585, 1.557, 9.755], [4.964, 7.586, 10.675], [3.879, 5.201, 10.244], [0.3, 1.777, 10.786], [3.65, 9.527, 11.538], [1.096, 5.521, 11.373], [2.727, 3.356, 11.551], [1.187, 10.03, 11.942], [2.5, 7.279, 12.139], [0.042, 3.65, 12.458], [3.655, 1.098, 12.252], [0.178, 7.856, 13.08], [3.585, 5.386, 13.233], [0.963, 1.304, 13.405], [2.546, 9.323, 13.861], [1.184, 5.737, 14.195], [2.516, 3.127, 13.964], [-0.16, 9.979, 14.514], [3.676, 7.249, 14.826], [0.172, 3.627, 14.928], [3.464, 1.142, 15.06], [0.949, 7.607, 15.766], [2.698, 5.114, 15.912], [1.152, 1.502, 16.001], [2.354, 9.474, 16.252], [-0.009, 5.613, 16.862], [3.692, 2.997, 16.652], [0.035, 10.108, 16.921], [3.486, 7.471, 17.405], [1.048, 3.364, 17.598], [2.676, 0.9, 17.755]]}, "structure_relaxed_in_r2scan": {"lattice_angstrom": [[5.035, 0.0, 0.0], [0.0, 10.682, 0.0], [2.513, 2.681, 30.928]], "species": ["Re", "Re", "Re", "Re", "Si", "Si", "Si", "Si", "Re", "Re", "Re", "O", "Si", "Re", "O", "Si", "O", "O", "O", "O", "O", "O", "O", "O", "O", "O", "C", "C", "C", "C", "C", "C", "C", "C", "C", "C", "C", "C", "C", "C", "C", "C", "C", "C", "C", "C", "C", "C", "C", "C", "C", "C", "C", "C", "C", "C", "C", "C", "C", "C", "C", "C", "C", "C", "C", "C", "C", "C", "C", "C", "C", "C", "C", "C", "C", "C", "C", "C", "C", "C", "C", "C", "C", "C", "C", "C", "C", "C", "C", "C", "C", "C", "C", "C", "C", "C", "C", "C", "C", "C", "C", "C", "C", "C", "C", "C", "C", "C", "C", "C", "C", "C", "C", "C", "C", "C", "C", "C", "C", "C", "C", "C", "C", "C", "C", "C", "C", "C", "C", "C", "C", "C", "C", "C", "C", "C", "C", "C", "C", "C", "C", "C", "C", "C", "C", "C", "C", "C", "C", "C", "C", "C", "C", "C", "C", "C", "C", "C", "C", "C", "C", "C", "C", "C", "C", "C", "C", "C", "C", "C", "O", "O", "O", "O", "O", "O", "O", "O", "O", "O", "Si", "O", "O", "Si", "Re", "Re", "Re", "Re", "Si", "Si", "Si", "Si", "Re", "Re", "Re", "Re", "Si", "Si", "Si", "Si", "Re", "Re", "Re", "Re", "Si", "Si", "Si", "Si", "Re", "Re", "Re", "Re", "Si", "Si", "Si", "Si"], "cartesian_positions_angstrom": [[3.736, 4.987, -12.38], [0.038, 2.46, -12.469], [2.536, 9.54, -12.258], [1.241, 6.832, -12.122], [2.675, 2.793, -11.59], [1.069, 0.562, -11.378], [3.688, 7.213, -11.667], [0.256, 4.318, -10.748], [-0.065, 9.157, -10.754], [3.794, 0.976, -10.232], [2.583, 4.511, -9.734], [3.694, 7.649, -9.988], [2.518, 8.842, -10.053], [1.129, 2.234, -9.635], [1.225, 7.676, -10.067], [1.28, 6.422, -8.96], [1.231, 4.96, -8.117], [3.782, 0.937, -8.197], [3.791, 5.01, -8.252], [1.236, 0.962, -8.082], [5.062, 9.542, -8.724], [2.521, 2.992, -8.355], [0.019, 3.077, -8.223], [2.49, 9.622, -8.656], [5.062, 6.993, -8.032], [2.454, 7.053, -7.97], [5.035, 9.183, -7.527], [3.783, 1.657, -7.01], [2.526, 2.566, -6.999], [3.758, 5.431, -6.951], [5.042, 2.557, -6.98], [1.26, 1.685, -6.928], [1.26, 5.427, -6.814], [2.52, 9.271, -7.384], [5.024, 6.296, -6.838], [2.512, 6.309, -6.809], [1.249, 8.979, -6.799], [3.784, 8.947, -6.832], [3.78, 0.792, -5.729], [1.258, 4.422, -5.702], [3.775, 4.429, -5.748], [5.03, 3.54, -5.741], [2.525, 3.545, -5.755], [1.266, 0.819, -5.681], [2.515, 10.698, -5.578], [5.047, 0.0, -5.588], [3.781, 8.064, -5.622], [-0.008, 7.174, -5.622], [2.523, 7.179, -5.606], [1.253, 8.058, -5.623], [3.778, 1.775, -4.429], [1.258, 1.781, -4.416], [5.033, 2.664, -4.443], [2.52, 2.659, -4.448], [1.263, 5.331, -4.414], [3.78, 5.328, -4.436], [2.525, 6.232, -4.398], [5.039, 9.788, -4.39], [2.518, 9.78, -4.392], [-0.001, 6.229, -4.406], [3.782, 8.917, -4.368], [1.256, 8.911, -4.365], [0.0, 7.121, -3.147], [3.777, 4.451, -3.147], [0.0, 0.0, -3.147], [3.777, 8.011, -3.147], [0.0, 3.561, -3.147], [3.777, 0.89, -3.147], [2.518, 7.121, -3.147], [1.259, 4.451, -3.147], [2.518, 0.0, -3.147], [1.259, 8.011, -3.147], [2.518, 3.561, -3.147], [1.259, 0.89, -3.147], [1.259, 8.902, -1.888], [0.0, 6.231, -1.888], [1.259, 1.78, -1.888], [0.0, 9.792, -1.888], [1.259, 5.341, -1.888], [0.0, 2.67, -1.888], [3.777, 8.902, -1.888], [2.518, 6.231, -1.888], [3.777, 1.78, -1.888], [2.518, 9.792, -1.888], [3.777, 5.341, -1.888], [2.518, 2.67, -1.888], [2.518, 0.0, -0.629], [1.259, 8.011, -0.629], [2.518, 3.561, -0.629], [1.259, 0.89, -0.629], [2.518, 7.121, -0.629], [1.259, 4.451, -0.629], [0.0, 0.0, -0.629], [3.777, 8.011, -0.629], [0.0, 3.561, -0.629], [3.777, 0.89, -0.629], [0.0, 7.121, -0.629], [3.777, 4.451, -0.629], [3.777, 1.78, 0.629], [2.518, 9.792, 0.629], [3.777, 5.341, 0.629], [2.518, 2.67, 0.629], [3.777, 8.902, 0.629], [2.518, 6.231, 0.629], [1.259, 1.78, 0.629], [0.0, 9.792, 0.629], [1.259, 5.341, 0.629], [0.0, 2.67, 0.629], [1.259, 8.902, 0.629], [0.0, 6.231, 0.629], [0.0, 3.561, 1.888], [3.777, 0.89, 1.888], [0.0, 7.121, 1.888], [3.777, 4.451, 1.888], [0.0, 0.0, 1.888], [3.777, 8.011, 1.888], [2.518, 3.561, 1.888], [1.259, 0.89, 1.888], [2.518, 7.121, 1.888], [1.259, 4.451, 1.888], [2.518, 0.0, 1.888], [1.259, 8.011, 1.888], [1.259, 5.341, 3.147], [0.0, 2.67, 3.147], [1.259, 8.902, 3.147], [0.0, 6.231, 3.147], [1.259, 1.78, 3.147], [0.0, 9.792, 3.147], [3.777, 5.341, 3.147], [2.518, 2.67, 3.147], [3.777, 8.902, 3.147], [2.518, 6.231, 3.147], [3.777, 1.78, 3.147], [2.518, 9.792, 3.147], [1.251, 8.003, 4.367], [2.518, -0.003, 4.399], [-0.008, 0.002, 4.404], [3.78, 7.996, 4.367], [-0.0, 7.123, 4.391], [2.515, 7.135, 4.391], [1.258, 0.899, 4.414], [-0.004, 3.568, 4.442], [3.771, 0.901, 4.436], [1.256, 4.453, 4.419], [2.521, 3.578, 4.445], [3.779, 4.461, 4.433], [2.52, 9.735, 5.609], [5.026, 9.74, 5.621], [1.25, 8.855, 5.624], [3.779, 8.85, 5.621], [2.513, 6.22, 5.579], [5.027, 2.692, 5.739], [5.046, 6.232, 5.591], [1.256, 1.809, 5.702], [2.52, 2.693, 5.752], [3.77, 1.807, 5.743], [3.778, 5.443, 5.732], [1.264, 5.415, 5.683], [1.245, 7.936, 6.801], [5.023, 10.613, 6.84], [3.782, 7.968, 6.832], [2.513, 10.606, 6.812], [2.518, 7.644, 7.383], [1.258, 0.803, 6.811], [0.001, 3.678, 6.977], [3.761, 0.804, 6.946], [2.525, 3.668, 7.0], [1.257, 4.546, 6.929], [-0.004, 7.731, 7.53], [3.78, 4.579, 7.013], [2.456, 9.863, 7.973], [5.062, 9.916, 8.035], [2.487, 7.292, 8.655], [5.052, 3.162, 8.223], [0.025, 7.372, 8.729], [2.519, 3.24, 8.358], [1.23, 5.269, 8.081], [3.786, 1.22, 8.248], [3.779, 5.3, 8.198], [1.231, 1.272, 8.112], [1.28, 10.494, 8.958], [3.69, 9.261, 9.991], [1.225, 9.246, 10.069], [2.514, 8.07, 10.053], [1.128, 3.999, 9.637], [2.587, 1.724, 9.731], [4.975, 7.761, 10.756], [3.787, 5.253, 10.237], [0.31, 1.898, 10.771], [3.681, 9.688, 11.675], [1.058, 5.668, 11.38], [2.673, 3.444, 11.593], [1.233, 10.05, 12.143], [2.538, 7.36, 12.254], [0.04, 3.762, 12.468], [3.732, 1.243, 12.349], [0.222, 7.873, 13.149], [3.647, 5.476, 13.313], [1.017, 1.424, 13.422], [2.596, 9.405, 13.996], [1.254, 5.792, 14.226], [2.529, 3.24, 14.03], [-0.094, 10.069, 14.56], [3.731, 7.345, 14.913], [0.183, 3.697, 14.922], [3.541, 1.243, 15.122], [1.025, 7.659, 15.809], [2.701, 5.2, 16.004], [1.208, 1.55, 16.015], [2.424, 9.519, 16.379], [0.011, 5.656, 16.897], [3.77, 3.11, 16.704], [0.071, 10.165, 16.946], [3.538, 7.473, 17.509], [1.13, 3.422, 17.614], [2.736, 1.02, 17.782]]}}], "notes_on_the_results": {"notes": ["in cell 1 some or most of the terminating atoms have left the carbon, so the face is no longer as it's named"]}, "run_times": ["structure search with the learned potential PET-MAD, 3 runs (161 to 216 atoms): 1,023 to 1,890 s each on 16 vCPUs (AMD EPYC, Intel Xeon).", "r²SCAN relaxation in our DFT code (216 atoms): 904 s on 16 vCPUs (Intel Xeon).", "r²SCAN single point in our DFT code (216 atoms): 1,047 s on 16 vCPUs (Intel Xeon)."]}